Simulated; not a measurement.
{"formula": "PaPuN2Se", "space_group": "I4mm", "property": "refractive index and optical absorption", "method": {"name": "r²SCAN by independent particles, moved to HSE06's gap, without excitons, local fields, phonons or spin–orbit coupling", "program": "dft", "known_error": "In our test on PbTe, whose gap spin–orbit coupling nearly closes, this method falsely made it a solar cell of 28% efficiency."}, "notes": ["Spin–orbit coupling, which is left out, splits a partly filled f shell, and may change the gap and this spectrum markedly.", "The onsets share the error of HSE06's gap. We have no test on such magnets, and in our tests on four magnetic dioxides of actinides HSE06 missed the measured gap by 0.3 eV on average.", "Coordinates of k are in the reciprocal axes of the conventional cell.", "The remaining notes are on the crystal's structure and ground state.", "Few compounds of Pa have been made, so a missing competing phase is likelier than usual.", "A partly filled 5f shell has several states in r²SCAN, and a calculation can end in one that is up to 0.1 eV per atom above the lowest, with another gap and another ranking of the magnetic orders.", "r²SCAN puts the filled 5f levels of plutonium too high and the empty ones too low, so the real gap may be much wider than r²SCAN's.", "The ground state's two gaps alone don't show whether spin–orbit coupling has inverted the bands.", "With spin–orbit coupling a gap in r²SCAN is usually too narrow, unless the bands are inverted, so it needn't be nearer the real one than the gap without.", "r²SCAN can choose the wrong magnetic order, or give one to a crystal that really has none."], "caution": "Some of these results are doubtful; see the notes after them.", "structure": {"cell": {"a": 3.892, "c": 12.227}, "sites": [["Pa", "2a", 0, 0, 0], ["Pu", "2a", 0, 0, 0.3101], ["N", "4b", 0, 0.5, 0.4168], ["Se", "2a", 0, 0, 0.6566]], "relaxed_in": "r²SCAN", "starting_structure": "a calculated one from the Alexandria database"}, "values": {"refractive_index_at_long_wavelengths": 3.12, "electronic_permittivity": 9.71, "refractive_index_at_589_nm": 3.83, "refractive_index_at_589_nm_by_polarisation": {"across c": 3.89, "along c": 3.71}, "birefringence_at_long_wavelengths": 0.169, "birefringence_at_589_nm": 0.358, "abbe_number": null, "onset_of_direct_absorption_at_1_per_μm_eV": 1.73, "onset_above_band_gap_eV": 0.17, "onset_of_direct_absorption_at_10_per_μm_eV": 1.81, "direct_absorption_at_589_nm_per_μm": 20, "efficiency_of_an_ideal_solar_cell_0.5_μm_thick_by_direct_absorption_percent": 24.8}, "ground_state": {"method": "r²SCAN", "program": "dft", "energy_above_hull_meV_per_atom": 0, "magnetic_order": "ferromagnetic", "kind_of_order_is_decided_in_this_method": false}, "notes_on_the_results": {"notes": ["Spin–orbit coupling takes much of r²SCAN's gap, so this spectrum, which lacks it, may be far from the real one.", "Every transition is moved up by 1.30 eV, which makes the least direct gap 1.73 eV, as in HSE06. The band gap in HSE06 is 1.56 eV, and without phonons nothing is absorbed between the two.", "The transition across r²SCAN's least direct gap, at a point near k = (0.07, 0, 0.7), is forbidden or nearly so: its Kane energy 2|p|²/m is under 0.01 eV. The first transition at that point whose mean Kane energy is 1 eV or more lies 2.04 eV higher. But absorption is strong just above that gap, so the transition across the least direct gap doesn't describe the edge.", "The polarisations' onsets lie close together: their spread, from where one reaches 1 per μm to where all do, is 0.03 eV.", "Up to 9 eV, the mean ε₂, smoothed by 0.1 eV, has peaks of 7.0 at 2.2 eV and 11 at 4.8 eV.", "Light of 589 nm lies above the direct gap, so the index there is the real part of a complex one, which we haven't tested and which can change fast with the wavelength. The mean index doesn't rise from 656 nm to 486, where it is 3.67 and 2.98, so it has no Abbe number.", "Sunlight (AM1.5G) offers 26.9 mA/cm² above the band gap of 1.56 eV, of which a film 500 nm thick on a mirror, with no reflection at its front, absorbs 21.5 by direct transitions. With only the radiative loss of a perfect absorber with that gap, a film's efficiency would be 24.8%. That is as uncertain as the absorption near the edge.", "The shift exceeds the gap that it corrects, so the strength of the absorption near the edge is uncertain. Where that absorption is strong, the index is uncertain too, even at long wavelengths. In a magnet one shift for all transitions is crude, and those within an ion's own shell, which colour many such crystals, are missing. Its magnetic order, with its orbitals, has less symmetry than the given structure, and so adds to any difference between polarisations. Domains, or warmth, would average that part out. With Pa and Pu, spin–orbit coupling could lower the edge by anything from almost nothing to about 1.2 eV, and no value from this spectrum is corrected for that. If p, d or f levels of Pa and Pu form a band edge, spin–orbit coupling mixes them, which can brighten a weak or forbidden transition, though not one that parity forbids. r²SCAN misplaces the f levels of Pa and Pu, so the transitions from or to them are unreliable.", "The order of its spins splits polarisations that the given structure makes alike, so the spread of the onsets is unsure, and the birefringence may owe something to that order.", "The remaining notes are on the crystal's structure and ground state.", "The ground state's moments on plutonium are the spins alone, without the orbital moments that spin–orbit coupling brings. The real moments on plutonium, and their order, may be quite different, or they may vanish.", "The magnetic order is undecided, since an order that lay near or below parallel spins in rougher runs has no final run on this structure.", "A distortion to a lower symmetry strains the crystal by up to 2.0% and shifts atoms by up to 0.08 Å, which is averaged out in the structure that is given."]}, "run_times": {"this_property": ["HSE06 single point with band energies, 2 runs (5 atoms, 72 k-points, bands at 5 k-points, spin-polarised): 2.3 to 2.8 min each on 16 vCPUs (Intel Xeon).", "PBEsol+U single point, 2 runs (5 atoms, 36 k-points, spin-polarised): 12 to 32 s each on 4 vCPUs.", "PBEsol+U search for the lowest filling of the orbitals (5 atoms, 36 k-points, spin-polarised, light settings): 21 s on 4 vCPUs (AMD EPYC).", "r²SCAN single point with independent-particle optics, 2 runs (5 atoms, 400 k-points, spin-polarised): 4.7 min (1 k-point for the optics, 31 empty bands) and 20 min (43 empty bands, k·p interpolation between the k-points) on 4 vCPUs (Intel Xeon).", "Together these used 3.1 vCPU-hours."]}}